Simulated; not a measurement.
{"formula": "Mg2Ge2As3P", "space_group": "C2", "property": "electronic permittivity and Born charges", "method": {"name": "HSE06 perturbation theory, with the ions held, on the structure from r²SCAN", "program": "dft", "known_error": "In our tests of HSE06 on 19 crystals without moments, the electronic permittivity was typically 2% from the measured one, and at worst 35% too low."}, "notes": ["The indices and the reflectance, at normal incidence, hold well below the gap and above the vibrations, and the polarisability is by Clausius and Mossotti's relation. A single permittivity is a mean over directions, and the single index and the reflectance follow from the mean electronic permittivity. The principal indices are listed lowest first, and the birefringence is their spread.", "Tensors have x along a and y in the plane of a and b, and a Born tensor is that of the atom at its site's listed position, with a row for each direction of the field. An element's sites are numbered in the structure's order.", "The structure's stability wasn't tested in HSE06.", "The remaining notes are on the crystal's structure and ground state.", "The gap in r²SCAN is typically 20 to 30% too narrow, by our tests."], "caution": "Some of these results are doubtful; see the notes after them.", "structure": {"cell": {"a": 12.411, "b": 5.931, "c": 5.892, "beta": 117.86}, "sites": [["Mg", "4c", 0.1209, 0, 0.8637], ["Ge", "4c", 0.1235, 0.488, 0.3786], ["As", "2a", 0, 0.7149, 0], ["As", "4c", 0.2501, 0.7412, 0.727], ["P", "2b", 0, 0.2741, 0.5]], "relaxed_in": "r²SCAN", "starting_structure": "a calculated one from the Open Quantum Materials Database"}, "values": {"electronic_permittivity": 9.1, "refractive_index": 3.02, "principal_refractive_indices": [2.976, 2.98, 3.092], "birefringence": 0.116, "reflectance_below_the_gap": 0.252, "electronic_polarisability_Å3_per_formula_unit": 33.4, "electronic_permittivity_tensor": [[9.42, 0, 0.28], [0, 8.85, 0], [0.28, 0, 9.03]], "born_charges_e": [{"site": "Mg", "mean": 1.9, "tensor": [[1.68, -0.11, -0.21], [0.14, 2.08, -0.25], [-0.21, 0.26, 1.93]]}, {"site": "Ge", "mean": 2.12, "tensor": [[2.17, 0.28, 0.13], [-0.23, 2.07, 0.47], [0.06, -0.52, 2.12]]}, {"site": "As1", "mean": -1.9, "tensor": [[-1.96, 0, 0.27], [0, -1.93, 0], [0.19, 0, -1.81]]}, {"site": "As2", "mean": -1.91, "tensor": [[-1.75, 0.23, -0.06], [0.13, -2.02, 0.03], [0, 0.14, -1.94]]}, {"site": "P", "mean": -2.32, "tensor": [[-2.23, 0, 0.01], [0, -2.32, 0], [0.11, 0, -2.42]]}]}, "ground_state": {"method": "r²SCAN", "program": "dft", "energy_above_hull_meV_per_atom": 12, "magnetic_order": "none"}, "notes_on_the_results": {"notes": ["Where the gap without exact exchange is narrow or closed, as it is here, HSE06's electronic permittivity can be far off."]}, "run_times": {"this_property": ["HSE06 single point (8 atoms, 48 k-points): 21 s on 16 vCPUs (AMD EPYC).", "HSE06 DFPT permittivity and Born charges with their ground state (8 atoms, 48 k-points, 96-point k-mesh for the field's response in a reduced basis, 10×10×10 k-mesh for the sum of the electric susceptibility, 2×2×2 k-mesh for the exact exchange in that response): 13 min on 32 vCPUs (AMD EPYC).", "Together these used 7.1 vCPU-hours."]}}